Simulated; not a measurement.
{"formula": "ZnRh2Se4", "space_group": "Fd-3m", "property": "point defect", "of": {"defect": "Se vacancy"}, "method": {"name": "HSE06 supercell at one k-point, with the atoms held where r²SCAN left them after a search in PBEsol, and corrected for its size", "program": "VASP 6.6.1, with our DFT code for the band gap and the permittivities, and pydefect 0.10.1 for the correction", "known_error": "Seven anion vacancies' levels were 0.5 eV from measured ones on average."}, "notes": ["VASP then ran HSE06 on six of the defect's structures and on the perfect cell, with the atoms held. Those are the states that were stable in r²SCAN or might become so, and the hybrid hasn't tested any other charge. The valence-band top is the perfect cell's highest level, moved by r²SCAN's step from its k-point to the true top, and the gap of 1.3 eV is HSE06's by our DFT code."], "caution": "Some of these results are doubtful; see the notes after them.", "values": {"host_band_gap_eV": 1.33, "stable_charges": [2, 1, 0, -1, -2], "transition_levels": [{"charges": "+2/+1", "above_valence_band_eV": 0.12, "below_conduction_band_eV": 1.21}, {"charges": "+1/0", "above_valence_band_eV": 0.75, "below_conduction_band_eV": 0.58}, {"charges": "0/-1", "above_valence_band_eV": 0.98, "below_conduction_band_eV": 0.36}, {"charges": "-1/-2", "above_valence_band_eV": 1.32, "below_conduction_band_eV": 0.01}]}, "structure": {"origin_choice": 2, "cell": {"a": 10.454}, "sites": [["Zn", "8a", 0.125, 0.125, 0.125], ["Rh", "16d", 0.5, 0.5, 0.5], ["Se", "32e", 0.2623, 0.2623, 0.2623]], "relaxed_in": "r²SCAN", "starting_structure": "a calculated one, made by putting other elements into a structure from the Materials Project or the Crystallography Open Database and relaxing it with the learned potential PET-OMat"}, "ground_state": {"method": "r²SCAN", "program": "our DFT code", "energy_above_hull_meV_per_atom": 5, "magnetic_order": "none"}, "notes_on_the_results": {"notes": ["Charges from +2 to −4 were calculated, in a supercell of 56 atoms whose images lie 10.5 Å apart. There, at one mean-value k-point, away from Γ, VASP relaxed 19 defect structures with PBEsol, and then, with r²SCAN, the best at each charge that the defect held. A relaxation stops, often at its first step in the second functional, once it is predicted to gain under 4 meV more in the first or 8 meV in the second, and that gain is counted. One that runs out of steps may have up to 50 meV left. The size correction (after Kumagai and Oba) uses a static permittivity of 15.4.", "As the Fermi level rises through the gap, the defect's charge goes from +2 to +1, then 0, then −1, then −2. (+2/+1) lies 0.12 eV above the valence-band top and 1.21 eV below the conduction-band bottom. (+1/0) lies 0.75 eV above the valence-band top and 0.58 eV below the conduction-band bottom. (0/−1) lies 0.98 eV above the valence-band top and 0.36 eV below the conduction-band bottom. (−1/−2) lies 1.32 eV above the valence-band top and 0.01 eV below the conduction-band bottom.", "Counting from the valence-band top, the study from r²SCAN's energies, in the same gap, has (+2/+1) at 0.24 eV; (+1/0) at 0.54 eV; (0/−1) at 1.07 eV.", "At a charge of +2, its nearest Zn (at first 2.49 Å away) moves about 0.65 Å outwards, and its 3 nearest Rh (at first 2.49 Å away) move by under 0.05 Å on average. At a charge of +1, with one unpaired electron and 62% of the atoms' spin on three Rh, its nearest Zn (at first 2.49 Å away) moves about 0.6 Å outwards, and its 3 nearest Rh (at first 2.49 Å away) move about 0.05 Å inwards. At a charge of 0, one Zn atom nearby moves 2.1 Å, into the empty site, and then has 3 Rh at 2.62 to 2.64 Å. At a charge of −1, with one unpaired electron and 44% of the atoms' spin on one Rh, one Zn atom nearby moves 2.1 Å, into the empty site, and then has 3 Rh at 2.54 to 2.62 Å. At a charge of −2, with two unpaired electrons and 67% of the atoms' spin on three Rh, one Zn atom nearby moves 2.2 Å, into the empty site, and then has 3 Rh at 2.55 Å.", "That near the valence-band top, and at so high a charge, (+2/+1) may not lie in the gap at all, given the error of the correction for the cell's size. That near the conduction-band bottom, and at so high a charge, (−1/−2) may not lie in the gap at all, given the error of the correction for the cell's size.", "Each charge's spin was chosen at a k-point that splits degenerate levels, and in PBEsol unless another came close there, so a higher one may be the true one. At a charge of 0, −1 and −2 it has in effect become Zn on Se's site beside a vacancy of Zn. No barrier to that change was calculated, so a plain vacancy may persist, with other levels. Only the nearest neighbours are listed, so longer bonds may be left out.", "The charge 0 is stable by only 0.11 eV, which is within this method's error, so it may not be stable at all.", "The remaining notes are on the crystal's structure and ground state.", "At its size, the gap in r²SCAN is typically 20 to 40% too narrow, by our tests, and can be under half the real one."]}, "run_times": {"this_property": ["Our DFT code, r²SCAN single point (14 atoms, 3×3×3 k-mesh): 6 s on 4 vCPUs (AMD EPYC).", "Our DFT code, HSE06 single point with band energies (14 atoms, 4×4×4 k-mesh, bands at 3 k-points): 89 s on 16 vCPUs (AMD EPYC).", "Our DFT code, r²SCAN single point with band energies (14 atoms, 4×4×4 k-mesh, bands at 4 k-points): 9 s on 4 vCPUs (Intel Xeon).", "Our DFT code, r²SCAN DFPT Γ-point phonons, permittivity and Born charges with their ground state (14 atoms, 5×5×5 k-mesh, further k-points of its own for the field's response): 72 s on 16 vCPUs (AMD EPYC).", "pydefect, finite-size charge corrections, 27 runs: 1 to 3 s each on 4 vCPUs (AMD EPYC), summing to 61 s.", "Its runs, timed or not, include those on the perfect crystal, and the semilocal search for the defect's structures."]}}